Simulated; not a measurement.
{"formula": "Li4Pt3O8", "space_group": "R-3m", "property": "band gap", "method": {"name": "HSE06, without phonons or spin–orbit coupling, but for the values that name the coupling", "program": "dft", "known_error": "We have no test on such crystals, and in our tests on nine compounds of Pd, Pt or Ir without moments, none an oxide, fluoride or chloride, HSE06 missed the measured gap by 0.3 eV on average, either way."}, "notes": ["If this gap lies between the filled and the empty d levels of Pt, excitations within that shell can absorb light far below it.", "The change that spin–orbit coupling makes to the gap is from HSE06 made self-consistent with it.", "Coordinates of k are in the reciprocal axes of the conventional cell."], "values": {"band_gap_eV": 3.16, "gap_type": "direct", "valence_top_at": "zone-boundary point k = (0, 0.5, 1)", "conduction_bottom_at": "zone-boundary point k = (0, 0.5, 1)", "least_direct_gap_eV": 3.16, "band_gap_with_spin_orbit_eV": 3.21, "gap_type_with_spin_orbit": "indirect, but nearly direct", "least_direct_gap_with_spin_orbit_eV": 3.22}, "structure": {"cell": {"a": 6.027, "c": 15.127}, "sites": [["Li", "3a", 0, 0, 0], ["Li", "3b", 0, 0, 0.5], ["Li", "6c", 0, 0, 0.3591], ["Pt", "9d", 0.5, 0, 0.5], ["O", "6c", 0, 0, 0.2328], ["O", "18h", 0.1611, 0.8389, 0.0938]], "relaxed_in": "r²SCAN", "starting_structure": "a calculated one from the Alexandria database"}, "ground_state": {"method": "r²SCAN", "program": "dft", "energy_above_hull_meV_per_atom": 40, "band_gap_eV": 1.71, "band_gap_with_spin_orbit_eV": 1.75, "magnetic_order": "none"}, "run_times": {"this_property": ["HSE06 single point with band energies, 2 runs (15 atoms): 11 s (4×4×4 k-mesh, bands at 1 k-point) and 12 s (3×3×3 k-mesh, bands at 2 k-points) on 16 vCPUs (Intel Xeon).", "HSE06+SOC single point with band energies (15 atoms, 3×3×3 k-mesh, bands at 2 k-points): 84 s on 16 vCPUs (AMD EPYC).", "Together these used 29 vCPU-minutes."]}}